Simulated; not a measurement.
{"material": "amorphous Ti₅₁Nb₃₂Ta₁₇ oxide", "nominal_atomic_percent": {"Nb": 9.86, "O": 69.18, "Ta": 5.24, "Ti": 15.72}, "how_its_cells_were_made": "The learned potential PET-MAD-S 1.6 cooled 6 melts of about 101 atoms (starting temperature 3200 to 3700 K) at 71 to 81 K/ps, with its pressure corrected to DFT's, to 45% of their starting temperature, and then to 300 K in a few ps. VASP, in r²SCAN+rVV10 without spin, then relaxed each glass's atoms and volume at 0 K. Springs kept the hot anions from pairing. So fast a quench leaves more disorder than a real glass has, and the composition may really crystallise or unmix.", "cells": 6, "density": {"method": "The volume that VASP's r²SCAN+rVV10 gave after the learned potential's quench.", "known_error": "It was 4% from the measured density (root mean square) in 45 oxide glasses and dense films.", "g_per_cm3": 4.87}, "thermal_conductivity": {"method": "Calculated by the harmonic theory of Allen and Feldman, in r²SCAN+rVV10 without spin, by our plane-wave PAW DFT code. That relaxed each cell's atoms again at its volume, to 0.003 eV/Å, and found its force constants by perturbation theory, at 500 eV and Γ. They were interpolated to 4×4×4 wavevectors, with the long-ranged forces of the Born charges. A mode's diffusivity sums its couplings to the others by the heat flux, and we gave that sum's delta function a Gaussian's standard deviation of 1.1 to 1.2 meV, which is four spacings of the lower half of the modes. The modes have Bose–Einstein statistics, and the structure is frozen at every temperature. Anharmonicity, the long free paths of sound waves, any electrons' heat and a film's interfaces are left out.", "known_error": "It usually reads low, and it failed its check on films. For about 55 bulk oxide glasses at room temperature, it gave a median 0.8 of the measured value, and 0.65 to 1.1 for eight in ten. About a quarter of those were measured as diffusivities, which we multiplied by our own heat capacities. For 19 oxide and nitride films the median was 0.8 too, but that range was 0.5 to 1.6, and it predicted the changes between one laboratory's films no better than assuming none. In–Zn and In–Ga–Zn oxides read 0.45 to 0.75, and no oxide of Hf or Zr could be checked. Other temperatures are nearly unchecked, and the cold values can be much lower still, as Si₃N₄'s was at 100 K.", "numerical_tests": "In tests on three to fourteen oxide cells each, other k-points, a higher cutoff or HSE06 moved the value at 300 K by under 2%. Twice the atoms moved Al₂O₃'s by 2%, and SiO₂'s by −1 ± 8%. VASP's force constants, with our own sum, agreed within 3% in two cells.", "cautions": ["Some of these results are doubtful; see the notes after them."], "at_300_k_w_per_m_k": 0.922, "its_standard_error_over_the_cells": 0.03, "by_cell_at_300_k_w_per_m_k": {"1": 0.858, "2": 0.879, "3": 0.953, "4": 0.964, "5": 1.02, "6": 0.862}, "thermal_diffusivity_at_300_k_mm2_per_s": 0.386, "by_temperature_w_per_m_k": {"100 K": 0.441, "150 K": 0.624, "200 K": 0.756, "250 K": 0.852, "300 K": 0.922, "400 K": 1.01, "500 K": 1.06, "600 K": 1.1}, "notes_on_the_results": {"cautions": ["In cells 5 and 6, some interpolated modes away from Γ are imaginary, and are left out.", "In cell 5, halving or doubling the Gaussian changes the value at 100 K by 17%."]}}, "minimum_thermal_conductivity": {"method": "Cahill and Pohl's formula, for comparison, with the speeds of sound from Voigt's averages of VASP's r²SCAN+rVV10 elastic constants. For those a learned potential proposed how the ions follow a strain.", "known_error": "For about 75 oxides and nitrides, the value at 300 K was a median 1.0 times the measured one, and 0.7 to 1.6 for eight in ten. Such cells' Young's moduli average about a fifth under the measured ones, so the speeds are probably a tenth low.", "longitudinal_and_transverse_speeds_km_per_s": [5.35, 2.86], "at_300_k_w_per_m_k": 1.0, "at_high_temperature_w_per_m_k": 1.1}, "thermodynamics": {"method": "Our harmonic sums over the same r²SCAN+rVV10 modes of our DFT code, at constant volume.", "known_error": "They weren't checked against measurements. They leave out anharmonicity, expansion, the glass transition and the configurational entropy.", "heat_capacity_j_per_g_k": {"100 K": 0.191, "150 K": 0.297, "200 K": 0.381, "250 K": 0.444, "300 K": 0.491, "400 K": 0.552, "500 K": 0.588, "600 K": 0.61}, "vibrational_entropy_at_300_k_j_per_k_and_mole_of_atoms": 18.5, "zero_point_energy_mev_per_atom": 73.1}, "vibrations": {"method": "Our sums over the same harmonic r²SCAN+rVV10 modes and Allen–Feldman diffusivities of our DFT code, with the cells pooled. A participation ratio is 1 where all atoms share a mode's energy equally.", "known_error": "They weren't checked against measurements. In four cells of various glasses, VASP's wavenumbers agreed within about 5 cm⁻¹ (root mean square). So small a cell describes the lowest band poorly, and overstates a localised mode's participation ratio.", "columns": ["per cent of the modes", "their mean diffusivity in mm²/s", "per cent of the conductivity at 300 K", "their mean participation ratio at Γ", "per cent of the infrared intensity at Γ, by the Born charges of every cell"], "by_wavenumber_per_cm": {"0 to 100": [7.3, 0.686, 17.6, 0.26, 0.8], "100 to 200": [16.3, 0.441, 24.3, 0.41, 5.3], "200 to 300": [17.8, 0.395, 22.2, 0.46, 14.3], "300 to 400": [15.0, 0.33, 14.0, 0.43, 14.0], "400 to 500": [13.2, 0.276, 8.9, 0.36, 18.6], "500 to 600": [10.8, 0.264, 5.8, 0.31, 20.9], "600 to 700": [8.3, 0.249, 3.5, 0.26, 15.6], "700 to 800": [3.6, 0.301, 1.4, 0.24, 4.8], "800 to 900": [4.4, 0.368, 1.7, 0.24, 3.9], "900 to 1000": [3.2, 0.244, 0.6, 0.13, 1.8], "1000 to 1100": [0.1, 0.106, 0.0, 0.04, 0.1]}}, "dielectric_response": {"method": "Perturbation theory in r²SCAN+rVV10 by our DFT code, on a shifted 2×2×2 mesh, with the ions' part from the harmonic modes at Γ. One soft mode can dominate that part in a cell, so these are medians over every cell.", "known_error": "These weren't themselves checked against measurements. In 356 oxide cells both constants were a median 2% above those of a method in VASP, whose static constant erred by about 25% against measured oxides. That one was 1.6 to 1.8 times too high for five of nine films with much La or Zr, and only 0.4 to 0.6 of the four highest measured constants, those of Nb₂O₅, SrTa₂O₆, LaLuO₃ and a bismuth borate.", "electronic_dielectric_constant": 5.07, "static_dielectric_constant": 28.4, "mean_born_charges_e": {"Nb": 6.39, "O": -2.63, "Ta": 6.6, "Ti": 5.36}}, "run_times": ["r²SCAN+rVV10 relaxation, perturbation theory with a field and Allen–Feldman sums in our DFT code, 6 runs (97 to 104 atoms): 427 to 710 s each on 16 vCPUs (AMD EPYC)."]}